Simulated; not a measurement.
{"formula": "CsKNaAs", "space_group": "P-3m1", "property": "relaxed structure and formation energy", "method": {"name": "r²SCAN+rVV10", "program": "dft"}, "notes": ["A learned potential took the relaxation's first steps, and DFT finished it. No distortion of lower symmetry was looked for, except any that an order of spins or orbitals brings, so the crystal may be unstable against one.", "The hull is built from a list of measured and predicted phases of these elements, in the same method. Most of those were relaxed by a learned potential and then loosely by DFT, which in a few left the potential's cell as it was.", "The formation energy is relative to bcc Cs, bcc K, bcc Na and grey As.", "Our list of phases has no other structure of this formula, so none was compared."], "caution": "Some of these results are doubtful; see the notes after them.", "structure": {"cell": {"a": 5.352, "c": 11.432}, "sites": [["Cs", "2d", "1/3", "2/3", 0.0994], ["K", "2d", "1/3", "2/3", 0.4212], ["Na", "2c", 0, 0, 0.2818], ["As", "2d", "1/3", "2/3", 0.7255]], "relaxed_in": "r²SCAN+rVV10", "before_relaxation": {"source": "a calculated one from the Open Quantum Materials Database", "space_group": "P-3m1", "cell": {"a": 5.356, "c": 11.983}, "sites": [["Cs", "2d", "1/3", "2/3", 0.1084], ["K", "2d", "1/3", "2/3", 0.4222], ["Na", "2c", 0, 0, 0.2845], ["As", "2d", "1/3", "2/3", 0.7214]]}}, "values": {"formation_energy_eV_per_atom": -0.505, "energy_above_hull_meV_per_atom": 0, "cohesive_energy_eV_per_atom": 1.98, "band_gap_eV": 0.68, "gap_is_direct": true, "least_direct_gap_eV": 0.68, "density_g_per_cm3": 3.16, "volume_Å3_per_atom": 35.45, "magnetic_order": "none", "dimensions_of_bonding": 3, "is_polar": false, "nearest_neighbours_Å": {"Na–As": 3.09, "K–Na": 3.48, "Cs–K": 3.68}, "neighbours": {"Cs": "1 K at 3.68 Å, 4 As (3 at 3.68 and 1 at 4.27 Å), 3 Na at 3.73 Å and 3 Cs at 3.84 Å", "K": "3 Na at 3.48 Å, 4 As (1 at 3.48 and 3 at 3.52 Å), 3 K at 3.58 Å and 1 Cs at 3.68 Å [KAs₄ tetrahedron, angles 99 to 118°]", "Na": "3 As at 3.09 Å, 3 K at 3.48 Å and 3 Cs at 3.73 Å", "As": "3 Na at 3.09 Å, 4 K (1 at 3.48 and 3 at 3.52 Å) and 4 Cs (3 at 3.68 and 1 at 4.27 Å)"}, "lowest_mixture_of_other_formulas": [{"formula": "Cs2NaAs", "space_group": "P6_3/mmc", "share_of_atoms": 0.5, "formation_energy_eV_per_atom": -0.493, "structure_is_by_analogy": true}, {"formula": "K2NaAs", "space_group": "P6_3/mmc", "share_of_atoms": 0.5, "formation_energy_eV_per_atom": -0.517, "structure_is_from": "the Materials Project"}], "energy_above_that_mixture_meV_per_atom": 0}, "notes_on_the_results": {"notes": ["With a gap as narrow as this crystal's, r²SCAN+rVV10 can put the wrong valley lowest, as it does in Ge.", "Through its 3 As, Na shares corners with 6 Na (Na–As–Na 120°). That count leaves out Cs and K.", "No moments survive from a start with parallel spins.", "The band gap is direct, at Γ.", "At its size, the gap in r²SCAN+rVV10 is typically 20 to 40% too narrow, by our tests, and can be under half the real one."], "on_the_method": {"known_error": "On compounds with a large volume per atom in our tests, it missed measured formation enthalpies by 0.06 eV per atom and volumes by 1.7% on average. Its competing phases and elements may have used any of our builds. Put on one zero, their energies agreed within 0.13 meV per atom in nine of ten, but about one magnetic run in fifty ended in another state."}}, "run_times": {"relaxation_and_ground_state": ["The learned potential PET-MAD, first guess at the structure, which DFT may not use (8 atoms): 11 s on 4 vCPUs (Intel Xeon).", "r²SCAN+rVV10 single point (8 atoms, 36 k-points, spin-polarised): 18 s on 4 vCPUs (Intel Xeon).", "r²SCAN+rVV10 relaxation (8 atoms, 81 k-points, 7 steps): 18 s on 4 vCPUs (AMD EPYC).", "r²SCAN+rVV10 relaxation (8 atoms, 196 k-points, 3 steps): 5 s on 16 vCPUs (AMD EPYC).", "r²SCAN+rVV10 single point with band energies (8 atoms, 108 k-points, bands at 81 k-points): 9 s on 16 vCPUs (AMD EPYC).", "r²SCAN+rVV10 single point with band energies (8 atoms, 108 k-points, bands at 4 k-points): 15 s on 4 vCPUs (Intel Xeon).", "Together these used 7.9 vCPU-minutes."]}}